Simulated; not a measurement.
{"formula": "La2MgVN", "space_group": "P4/mmm", "property": "magnetic ground state among collinear orders", "method": {"name": "r²SCAN", "program": "dft", "known_error": "On metals of V to Ni other than oxides and halides in our tests, it told rightly whether a magnet has a net moment or is an antiferromagnet in 82 of 96, made strong magnets' net moments 14% too large on average, and gave moments to 13 of 22 that have no magnetic order. Its competing phases and elements may have used any of our builds. Put on one zero, their energies agreed within 0.13 meV per atom in nine of ten, but about one magnetic run in fifty ended in another state."}, "notes": ["The moments are spins alone, and a site's is that within a sphere whose radius is about 0.4 of its atom's shortest bond.", "Plain r²SCAN's moments in the antiferromagnetic metals that we tested were about right where the measured ones are large, but 1 to 2 μB too high where those are about 2 μB or less. Plain r²SCAN also gives moments, small or large, to many metals that have no magnetic order."], "caution": "Some of these results are doubtful; see the notes after them.", "values": {"magnetic_order": "antiferromagnetic", "kind_of_order_is_decided_in_this_method": true, "net_moment_μB_per_formula_unit": 0.0, "site_moments_μB": {"V": [1.44, -1.44], "N": [0.17, -0.17]}, "list_of_orders": [{"order": "the ground state's order (spins opposed in none of the V–V pairs at 3.90 Å and all at 5.42 Å)", "energy_meV_per_magnetic_atom": -6.7}, {"order": "parallel spins", "energy_meV_per_magnetic_atom": 0}, {"order": "spins opposed in none of the V–V pairs at 3.90 Å and 3/4 at 5.42 Å", "energy_meV_per_magnetic_atom": 7.5}, {"order": "spins opposed in none of the V–V pairs at 3.90 Å and half at 5.42 Å", "energy_meV_per_magnetic_atom": 14.7}, {"order": "spins opposed in all of the V–V pairs at 3.90 Å and all at 5.42 Å (1.1 μB on V)", "energy_meV_per_magnetic_atom": 233}]}, "structure": {"cell": {"a": 5.411, "c": 3.892}, "sites": [["La", "2e", 0, 0.5, 0.5], ["Mg", "1a", 0, 0, 0], ["V", "1c", 0.5, 0.5, 0], ["N", "1d", 0.5, 0.5, 0.5]], "relaxed_in": "r²SCAN", "starting_structure": "a calculated one from the Alexandria database"}, "ground_state": {"method": "r²SCAN", "program": "dft", "energy_above_hull_meV_per_atom": 48}, "notes_on_the_results": {"notes": ["By their coarse meshes of k-points, the list's energies can be several meV off.", "Spins are parallel out to 3.89 Å, and opposed in all of the V–V pairs at 5.41 Å and in all at 6.67 Å. The spins form alternating (110) layers, 3.8 Å apart. The pairs that N bridges at over 140° are V–N–V at 3.89 Å (180°), all parallel.", "This is the lowest state found from nine collinear starts. The list's distances and energies, per V, are from rougher runs with fewer k-points, on the structure relaxed from parallel spins. With the two compared states relaxed and with the full k-points, this state lies 13.2 meV per V below parallel spins. The list leaves out further states, from +109 up."]}}